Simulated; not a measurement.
{"formula": "Rb2KOsO4", "space_group": "I4/mmm", "property": "refractive index and optical absorption", "method": {"name": "r²SCAN by independent particles, moved to HSE06's gap, without excitons, local fields, phonons or spin–orbit coupling", "program": "dft", "known_error": "We have no test on magnets, and in our tests on 54 other crystals with direct gaps over 1.2 eV, it missed the refractive index measured below the gap by 3% on average."}, "notes": ["Spin–orbit coupling, which is left out, may change the gap and this spectrum.", "The onsets share the error of HSE06's gap. In our one test on a magnet of a 4d or 5d metal HSE06's gap was about 2 eV wider than the measured one, and in 44 magnetic insulators of 3d metals it missed by 0.7 eV on average.", "The remaining notes are on the crystal's structure and ground state.", "The magnetic orders were compared without spin–orbit coupling, which is strong on Os, and can change which is lowest.", "r²SCAN can choose the wrong magnetic order, or give one to a crystal that really has none."], "caution": "Some of these results are doubtful; see the notes after them.", "structure": {"cell": {"a": 6.399, "c": 7.545}, "sites": [["Rb", "4d", 0, 0.5, 0.25], ["K", "2a", 0, 0, 0], ["Os", "2b", 0, 0, 0.5], ["O", "8h", 0.2969, 0.2969, 0]], "relaxed_in": "r²SCAN", "starting_structure": "a calculated one, made by putting other elements into a structure from the Materials Project or the Crystallography Open Database and relaxing it with the learned potential PET-OMat"}, "values": {"refractive_index_at_long_wavelengths": 1.9, "electronic_permittivity": 3.61, "refractive_index_at_589_nm": 1.97, "refractive_index_at_589_nm_by_polarisation": {"across c": 2.09, "along c": 1.71}, "birefringence_at_long_wavelengths": 0.319, "birefringence_at_589_nm": 0.38, "abbe_number": null, "onset_of_direct_absorption_at_1_per_μm_eV": 2.74, "onset_above_band_gap_eV": 0.97, "onset_of_direct_absorption_at_10_per_μm_eV": 4.63, "direct_absorption_at_589_nm_per_μm": 0.018, "efficiency_of_an_ideal_solar_cell_0.5_μm_thick_by_direct_absorption_percent": 2.2}, "ground_state": {"method": "r²SCAN", "program": "dft", "energy_above_hull_meV_per_atom": 0, "magnetic_order": "antiferromagnetic", "kind_of_order_is_decided_in_this_method": false}, "notes_on_the_results": {"notes": ["Every transition is moved up by 1.36 eV, which makes the least direct gap 1.77 eV, as in HSE06. That is also its band gap.", "The transition across r²SCAN's least direct gap is forbidden or nearly so: its Kane energy 2|p|²/m is under 0.01 eV. The first transition at that point whose mean Kane energy is 1 eV or more lies 2.84 eV higher.", "Direct absorption that is under 1 per μm, but can still matter in a thick piece, begins at the least direct gap of 1.77 eV.", "Some polarisation reaches 1 per μm at 2.72 eV, and at 2.81 eV all of them do, a spread of 0.09 eV. By axis, it is first reached at 2.74 eV across c and 2.77 eV along c.", "Up to 9 eV, the mean ε₂, smoothed by 0.1 eV, has 5 peaks, of which the lowest in energy and the most prominent are 0.19 at 2.8 eV, 9.9 at 4.9 eV, 5.1 at 6.2 eV and 2.8 at 7.2 eV.", "Light of 589 nm lies above the direct gap, so the index there is the real part of a complex one, which we haven't tested and which can change fast with the wavelength. The mean index rises by 0.0645 from 656 to 486 nm, for an Abbe number of 15.0, which doesn't count, since the crystal absorbs at or near those wavelengths.", "Sunlight (AM1.5G) offers 20.4 mA/cm² above the band gap of 1.77 eV, of which a film 500 nm thick on a mirror, with no reflection at its front, absorbs 1.7. With only the radiative loss of a perfect absorber with that gap, a film's efficiency would be 2.2%. That is as uncertain as the absorption near the edge.", "The shift exceeds the gap that it corrects, so the strength of the absorption near the edge is uncertain. Where that absorption is strong, the index is uncertain too, even at long wavelengths. In a magnet one shift for all transitions is crude, and those within an ion's own shell, which colour many such crystals, are missing. Its magnetic order, with its orbitals, has less symmetry than the given structure, and so adds to any difference between polarisations. Domains, or warmth, would average that part out. If p, d or f levels of Os form a band edge, spin–orbit coupling mixes them, which can brighten a weak or forbidden transition, though not one that parity forbids, and can shrink the spread between polarisations.", "The order of its spins splits polarisations that the given structure makes alike, so the spread of the onsets is unsure, and the birefringence may owe something to that order.", "HSE06 can hold up moments and open a false gap in a compound of a 4d or 5d metal that is really a metal, as many ruthenates and molybdates are.", "The remaining notes are on the crystal's structure and ground state.", "The magnetic order is undecided, since the lowest states are too close to rank with confidence.", "The gap depends on the order: in r²SCAN and on the same k-points, another state, with a net moment of 1.0 μB per formula unit, has a gap that is 0.10 eV narrower.", "A distortion to a lower symmetry strains the crystal by up to 0.7% and shifts atoms by up to 0.03 Å, which is averaged out in the structure that is given.", "Without a U, the gap in r²SCAN of a compound with moments on an open d shell can be several times too narrow."]}, "run_times": {"this_property": ["HSE06 single point (16 atoms, 32 k-points, spin-polarised): 13 s on 16 vCPUs (AMD EPYC).", "r²SCAN single point with independent-particle optics (16 atoms, 144 k-points, 72-point k-mesh for the optics, 138 bands, k·p interpolation between the k-points, spin-polarised): 80 s on 16 vCPUs (Intel Xeon).", "r²SCAN single point with independent-particle optics (16 atoms, 144 k-points, 1 k-point for the optics, 30 empty bands, spin-polarised): 37 s on 16 vCPUs (Intel Xeon).", "Together these used 35 vCPU-minutes."]}}